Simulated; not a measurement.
{"formula": "CH10AlFN2O6P2", "space_group": "Cmcm", "property": "lattice thermal conductivity", "of": {"temperature_K": 300}, "method": {"name": "the phonons' Boltzmann equation by relaxation times, with three-phonon and isotope scattering, and wave-like tunnelling between branches, on forces from r²SCAN+rVV10", "program": "The DFT code and phono3py 4.13, with our own scripts for the force constants", "known_error": "In our tests near 300 K, some in PBEsol, crystals that were too anharmonic for this method or had imaginary modes came out at 0.3 to 4 times the measured value."}, "notes": ["Hydrogen's zero-point motion is large, and its effect on the force constants is left out. An element's sites are numbered in the order in which the structure lists them.", "Wavevectors q are in the reciprocal axes of the conventional cell.", "The remaining notes are on the crystal's structure and ground state.", "The gap in r²SCAN+rVV10 is typically 20 to 30% too narrow, by our tests."], "caution": "Some of these results are doubtful; see the notes after them.", "values": {"conductivity_W_per_m_K": null}, "structure": {"cell": {"a": 16.613, "b": 7.374, "c": 7}, "sites": [["N", "8g", 0.1782, 0.238, 0.25], ["H", "8f", 0, 0.5167, 0.6261], ["H", "8g", 0.1764, 0.3792, 0.25], ["H", "8g", 0.2373, 0.1919, 0.25], ["H", "16h", 0.1477, 0.1944, 0.1301], ["Al", "4a", 0, 0, 0], ["C", "4c", 0, 0.5726, 0.25], ["P", "8g", 0.0885, 0.7166, 0.25], ["O", "8g", 0.1652, 0.6086, 0.25], ["O", "16h", 0.0807, 0.1639, 0.5701], ["F", "4c", 0, 0.0935, 0.25]], "relaxed_in": "r²SCAN+rVV10", "starting_structure": "a measured one from the Crystallography Open Database"}, "ground_state": {"method": "r²SCAN+rVV10", "program": "dft", "energy_above_hull_meV_per_atom": 0, "magnetic_order": "none"}, "notes_on_the_results": {"notes": ["The conductivity isn't settled, since the fitted force constants give imaginary phonons, among them one of 10i cm⁻¹ at the zone-boundary point q = (1, 0, 0) (in the Brillouin zone of Cmcm), with 42% of its kinetic energy on O (25% on O1 and 17% on O2), 27% on P and 16% on N, so the crystal may be unstable at 0 K in this method, though the error from the fit or the k-points can be as large in a soft mode.", "With the imaginary modes simply left out, phono3py gives 3.6 W/(m K) at 300 K, as a mean over directions, with principal values from 1.6 to 6.7. That is by relaxation times and tunnelling, and without four-phonon scattering. It may be far off, and counts as no value. In our test in DFT, five real crystals with modes of up to 110i cm⁻¹ came out at 0.3 to 1.9 times their measured conductivities.", "In its harmonic spectrum, by frozen waves, a mode at Γ or on the zone's boundary is too soft, beside the calculation's noise, to be sure of its frequency or that it's real."]}, "run_times": {"this_property": ["Drawing of randomly displaced supercells: 4 s on 4 vCPUs (AMD EPYC).", "r²SCAN+rVV10 single point, 40 runs: from 9 s (184 atoms, 2 k-points) to 33 s (230 atoms, 6 k-points) on 16 vCPUs (AMD EPYC), summing to 11 min.", "r²SCAN DFPT permittivity and Born charges with their ground state (46 atoms, 24 k-points, further k-points of its own for the field's response): 17 s on 16 vCPUs (AMD EPYC).", "phono3py, harmonic phonons, after a fit of force constants to given forces (46 atoms, 90 q-points): 4.5 min on 16 vCPUs (AMD EPYC).", "phono3py, phonon Boltzmann transport by relaxation times with three-phonon scattering, after a fit of force constants to given forces (46 atoms, 90 q-points): 7.9 min on 16 vCPUs (AMD EPYC).", "Together these used 6.4 vCPU-hours."]}}